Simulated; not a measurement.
{"formula": "Ru2InP", "space_group": "Pmmn", "property": "relaxed structure and formation energy", "method": {"name": "r²SCAN", "program": "dft", "known_error": "On compounds other than oxides and halides in our tests, it missed measured formation enthalpies by 0.06 eV per atom and volumes by 1.6% on average. Its competing phases and elements may have used one too. Put on one zero, their energies agreed within 0.13 meV per atom in nine of ten, but about one magnetic run in fifty ended in another state."}, "notes": ["A learned potential took the relaxation's first steps, and DFT finished it. No distortion of lower symmetry was looked for, except any that an order of spins or orbitals brings, so the crystal may be unstable against one.", "The hull is built from a list of measured and predicted phases of these elements, in the same method. Most of those were relaxed by a learned potential and then loosely by DFT, which in a few left the potential's cell as it was.", "In our tests the cohesive energies of 22 transition metals missed by 0.4 eV per atom on average, and a compound carries its elements' errors in proportion.", "The states at the Fermi level are averaged over about 0.1 eV.", "Our list of phases has no other structure of this formula, so none was compared."], "structure": {"origin_choice": 2, "cell": {"a": 3.168, "b": 5.908, "c": 6.806}, "sites": [["Ru", "4e", 0.25, 0.5016, 0.1846], ["In", "2a", 0.25, 0.25, 0.5416], ["P", "2b", 0.25, 0.75, 0.9195]], "relaxed_in": "r²SCAN", "before_relaxation": {"source": "a guess, made by putting other elements into another crystal's structure, and relaxing or resizing it with learned potentials", "space_group": "Pmmn", "origin_choice": 2, "cell": {"a": 3.096, "b": 5.948, "c": 6.848}, "sites": [["Ru", "4e", 0.25, 0.5051, 0.1818], ["In", "2a", 0.25, 0.25, 0.5361], ["P", "2b", 0.25, 0.75, 0.9199]]}}, "values": {"formation_energy_eV_per_atom": -0.447, "energy_above_hull_meV_per_atom": 0, "cohesive_energy_eV_per_atom": 5.04, "band_gap_eV": 0.0, "states_at_fermi_level_per_eV_per_atom": 0.47, "unenhanced_sommerfeld_coefficient_mJ_per_K2_per_mol_of_atoms": 1.11, "density_g_per_cm3": 9.07, "volume_Å3_per_atom": 15.92, "magnetic_order": "none", "dimensions_of_bonding": 3, "is_polar": false, "nearest_neighbours_Å": {"Ru–P": 2.28, "Ru–In": 2.85}, "neighbours": {"Ru": "3 P (2 at 2.28 and 1 at 2.33 Å), 3 In at 2.85 Å and 6 Ru (1 at 2.94, 3 at 2.97 and 2 at 3.17 Å)", "In": "6 Ru at 2.85 Å and 6 In (2 at 3.17 and 4 at 3.40 Å)", "P": "6 Ru (4 at 2.28 and 2 at 2.33 Å) [PRu₆ trigonal prism]"}, "lowest_mixture_of_other_formulas": [{"formula": "Ru3P2", "space_group": "P-3m1", "share_of_atoms": 0.625, "formation_energy_eV_per_atom": -0.557, "structure_is_from": "Alexandria"}, {"formula": "RuIn3", "space_group": "P4_2/mnm", "share_of_atoms": 0.333, "formation_energy_eV_per_atom": -0.243, "structure_is_from": "the Materials Project"}, {"formula": "Ru", "share_of_atoms": 0.042}], "energy_above_that_mixture_meV_per_atom": -18}, "notes_on_the_results": {"notes": ["Through its 3 P, Ru shares edges with 3 Ru, and corners with 9 Ru (Ru–P–Ru 78 to 144°). That count leaves out In.", "The formation energy is relative to hcp Ru, tetragonal In and black P (measured enthalpies usually start from red P or else from white P, which lies higher).", "The relaxed crystal is itself among the listed phases, one built by analogy with a form of Ni₂InP.", "No lower state came from starting with parallel or opposed spins."]}, "run_times": {"relaxation_and_ground_state": ["The learned potential PET-MAD, first guess at the structure, which DFT may not use (8 atoms): 11 s on 4 vCPUs (AMD EPYC).", "r²SCAN single point, 11 runs (8 atoms): from 9 s (280 k-points, light settings) to 21 s (270 k-points, spin-polarised, light settings) on 4 vCPUs (AMD EPYC), summing to 2.8 min.", "r²SCAN single point, 2 runs (16 atoms, spin-polarised, light settings): 10 s (160 k-points) and 11 s (140 k-points) on 16 vCPUs (AMD EPYC).", "r²SCAN relaxation (8 atoms, 288 k-points, 5 steps): 9 s on 16 vCPUs (AMD EPYC).", "r²SCAN single point with band energies (8 atoms, 360 k-points, bands at 292 k-points): 12 s on 16 vCPUs (AMD EPYC).", "Together these used 23 vCPU-minutes."]}}